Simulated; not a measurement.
{"formula": "Na3Ce2PuS6", "space_group": "C2/m", "property": "relaxed structure and formation energy", "method": {"name": "r²SCAN", "program": "dft", "known_error": "On compounds of Pa to Cm in our tests, with or without rVV10, it missed over 50 measured formation enthalpies by 0.07 to 0.08 eV per atom and 147 volumes by 2.2% on average."}, "notes": ["A learned potential took the relaxation's first steps, and DFT finished it. No distortion of lower symmetry was looked for, except any that an order of spins or orbitals brings, so the crystal may be unstable against one.", "The values with spin–orbit coupling rest on a further run, with no atom moved and the spins started along c. All the others leave it out. With Pa to Cm we haven't tested the coupling's effect on the formation energy against measurement, and it can differ much between functionals and between programs.", "The hull is built from a list of measured and predicted phases of these elements, in the same method. Most of those were relaxed by a learned potential and then loosely by DFT, which in a few left the potential's cell as it was.", "In our tests the cohesive energies of Th to Cm missed by up to 1 eV per atom.", "The density takes Pu's mass number as 244.", "A label such as Na1 counts that element's sites, in the structure's order.", "The formation energy is relative to bcc Na, fcc Ce, distorted δ-Pu (not its usual form, antiferromagnetic in r²SCAN, unlike the real metal) and orthorhombic S₈.", "Our list of phases has no other structure of this formula, so none was compared.", "r²SCAN leaves the 4f electron of trivalent Ce at the Fermi level, which can make an insulator a metal. A partly filled 4f shell has several states in r²SCAN, and a calculation can end in one that is up to 0.1 eV per atom above the lowest.", "A partly filled 5f shell has several states in r²SCAN, and a calculation can end in one that is up to 0.1 eV per atom above the lowest, with another gap and another ranking of the magnetic orders.", "The moments on plutonium are the spins alone, without the orbital moment, which opposes the spin and is usually as large or larger. The real moments on plutonium, and their order, may be quite different, or they may vanish. With five 5f electrons plutonium's real moment is about 1 μB at most, and with six it is zero, so a larger spin here doesn't mean a larger real moment.", "Plutonium has no stable isotope, so this crystal is radioactive.", "r²SCAN can choose the wrong magnetic order, or give one to a crystal that really has none.", "The moment on Ce is the spin alone, without the orbital moment, which opposes the spin and is usually larger."], "values": {"formation_energy_eV_per_atom": -2.042, "energy_above_hull_meV_per_atom": 0, "cohesive_energy_eV_per_atom": 4.72, "band_gap_eV": 0.42, "gap_is_direct": true, "least_direct_gap_eV": 0.42, "density_g_per_cm3": 4.43, "volume_Å3_per_atom": 24.56, "magnetic_order": "antiferromagnetic", "kind_of_order_is_decided_in_this_method": true, "net_moment_μB_per_formula_unit": 0.0, "formation_energy_with_spin_orbit_eV_per_atom": -2.034, "band_gap_with_spin_orbit_eV": 0.49, "dimensions_of_bonding": 3, "is_polar": false, "nearest_neighbours_Å": {"Pu–S": 2.82, "Ce–S": 2.86, "Na–S": 2.96}, "neighbours": {"Na1": "6 S (4 at 2.96 and 2 at 2.99 Å) [NaS₆ octahedron]", "Na2": "6 S (4 at 2.96 and 2 at 3.00 Å) [NaS₆ octahedron]", "Ce": "6 S at 2.86 Å [CeS₆ octahedron, angles 86 to 94°]", "Pu": "6 S at 2.82 Å [PuS₆ octahedron, angles 87 to 93°]", "S1": "1 Pu at 2.82 Å, 2 Ce at 2.86 Å and 3 Na (2 at 2.96 and 1 at 2.99 Å)", "S2": "1 Pu at 2.82 Å, 2 Ce at 2.86 Å and 3 Na (2 at 2.96 and 1 at 3.00 Å)"}, "lowest_mixture_of_other_formulas": [{"formula": "NaCeS2", "space_group": "R-3m", "share_of_atoms": 0.667, "formation_energy_eV_per_atom": -2.094, "structure_is_from": "the Materials Project"}, {"formula": "NaPuS2", "space_group": "R-3m", "share_of_atoms": 0.333, "formation_energy_eV_per_atom": -1.938, "structure_is_by_analogy": true}], "energy_above_that_mixture_meV_per_atom": 0}, "structure": {"cell": {"a": 7.188, "b": 12.417, "c": 7.023, "beta": 109.87}, "sites": [["Na", "2a", 0, 0, 0], ["Na", "4g", 0, 0.3336, 0], ["Ce", "4h", 0, 0.1666, 0.5], ["Pu", "2d", 0, 0.5, 0.5], ["S", "4i", 0.2484, 0, 0.7333], ["S", "8j", 0.2424, 0.3357, 0.7338]], "relaxed_in": "r²SCAN", "before_relaxation": {"source": "a calculated one from the Alexandria database", "space_group": "C2/m", "cell": {"a": 7.109, "b": 12.313, "c": 7.048, "beta": 109.65}, "sites": [["Na", "2a", 0, 0, 0], ["Na", "4g", 0, 0.3335, 0], ["Ce", "4h", 0, 0.1666, 0.5], ["Pu", "2d", 0, 0.5, 0.5], ["S", "4i", 0.2448, 0, 0.7301], ["S", "8j", 0.2426, 0.3341, 0.7301]]}}, "notes_on_the_results": {"notes": ["Through its 6 S, each Na shares edges with 6 Na, 4 Ce and 2 Pu, and corners with 4 Ce and 2 Pu. Through its 6 S, Ce shares edges with 6 Na, 3 Ce and 3 Pu, and corners with 6 Na. Through its 6 S, Pu shares edges with 6 Na and 6 Ce, and corners with 6 Na.", "Its gap is called direct or indirect in the zone of the magnetic cell, which is twice as large as the crystal's primitive cell and folds its bands. r²SCAN puts the filled 5f levels of plutonium too high and the empty ones too low, so the real gap may be much wider than r²SCAN's.", "Spin–orbit coupling changes the gap by at most a third, and on average narrows the direct gaps by under a third of the least one, so the bands are taken not to be inverted by it."]}, "run_times": {"relaxation_and_ground_state": ["The learned potential PET-OMat, first guess at the structure, which DFT may not use (12 atoms): 9 s on 4 vCPUs (AMD EPYC).", "r²SCAN single point, 4 runs (12 atoms, spin-polarised): from 1.9 min (4×4×4 k-mesh, light settings) to 6.9 min (36 k-points) on 4 vCPUs (Intel Xeon), summing to 15 min.", "r²SCAN single point, 15 runs (spin-polarised): from 20 s (24 atoms, 32 k-points, light settings) to 4.7 min (12 atoms, 135 k-points) on 16 vCPUs, summing to 18 min.", "r²SCAN relaxation, with its SCF unconverged (12 atoms, 4×4×4 k-mesh, spin-polarised, 2 steps): 3.2 min on 16 vCPUs (Intel Xeon).", "r²SCAN relaxation, 3 runs (spin-polarised): from 4.7 min (12 atoms, 135 k-points, 4 steps) to 6.7 min (24 atoms, 90 k-points, 4 steps) on 16 vCPUs, summing to 17 min.", "r²SCAN single point with band energies, 3 runs (24 atoms, spin-polarised): from 73 s (18 k-points, bands at 14 k-points) to 2.3 min (90 k-points, bands at 34 k-points) on 16 vCPUs, summing to 4.9 min.", "r²SCAN+SOC single point with band energies, 2 runs (24 atoms, 18 k-points): 15 min (bands at 14 k-points) and 67 min (with a search for the band edges over many further k-points) on 16 vCPUs (Intel Xeon).", "Together these used 35 vCPU-hours."]}}